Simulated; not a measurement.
{"formula": "BaZnSn3", "space_group": "I4mm", "property": "electric field gradients and quadrupole couplings", "method": {"name": "r²SCAN", "program": "dft", "known_error": "In our tests on 74 crystals, 83 quadrupole couplings of various elements lay typically 10% from the measured ones, and within 25% four times in five, though small ones can be far off."}, "notes": ["The gradients are for atoms at rest. Vzz is the tensor's principal value of largest size. A coupling is the size of eQVzz/h, for the isotope's tabulated quadrupole moment Q (Stone, IAEA, INDC(NDS)-0833, 2021). A site's number counts its element's sites in the structure's order.", "Spin–orbit coupling is left out, which can move the gradients at and beside Sn. In our tests it moved some heavy elements' by next to nothing, and Bi's in Bi₂Se₃ by over half.", "The remaining notes are on the crystal's structure and ground state.", "r²SCAN puts grey tin, the reference for Sn, about 0.1 eV per atom too far below white tin, the metal (against the real difference in Mehl et al., arXiv:2010.07168). So a metal's formation energy can be about 0.1 eV too high for each Sn atom, as our fit to measured intermetallics also finds, with a wide scatter. That changes its energy above the hull only where elemental Sn is a competing phase."], "caution": "Some of these results are doubtful; see the notes after them.", "structure": {"cell": {"a": 5.164, "c": 10.76}, "sites": [["Ba", "2a", 0, 0, 0], ["Zn", "2a", 0, 0, 0.3568], ["Sn", "2a", 0, 0, 0.6068], ["Sn", "4b", 0, 0.5, 0.2518]], "relaxed_in": "r²SCAN", "starting_structure": "a calculated one from the Alexandria database"}, "values": {"sites": {"Ba": {"Vzz_1e21_V_per_m2": -0.51, "asymmetry": 0.0, "isotope": "137Ba", "quadrupole_coupling_size_MHz": 2.88, "highest_NQR_line_MHz": 1.44}, "Zn": {"Vzz_1e21_V_per_m2": -0.77, "asymmetry": 0.0, "Vzz_axis": "along c (towards a neighbouring Sn)", "isotope": "67Zn", "quadrupole_coupling_size_MHz": 2.28, "highest_NQR_line_MHz": 0.684}, "Sn1": {"Vzz_1e21_V_per_m2": -9.84, "asymmetry": 0.0}, "Sn2": {"Vzz_1e21_V_per_m2": -14.6, "asymmetry": 0.87}}}, "ground_state": {"method": "r²SCAN", "program": "dft", "energy_above_hull_meV_per_atom": 43, "magnetic_order": "none"}, "notes_on_the_results": {"notes": ["At Ba, Sn1 and Sn2, a coarser mesh of k-points may change the gradient by up to a quarter, or by 0.04 × 10²¹ V/m² where it is small.", "Where the asymmetry is near 1, Vzz's sign and axis say little."]}, "run_times": {"this_property": ["r²SCAN single point with electric field gradients (5 atoms, 3,200 k-points): 16 s on 16 vCPUs (AMD EPYC).", "r²SCAN single point with electric field gradients (5 atoms, 1,600 k-points): 26 s on 4 vCPUs (AMD EPYC).", "Together these used 6.0 vCPU-minutes."]}}